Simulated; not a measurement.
{"formula": "C14H14AgN5O3", "space_group": "P2/c", "property": "barrier to an ion's migration", "of": {"ion": "Ag", "charge": 1, "mechanism": "vacancy", "path": "the easiest"}, "method": {"name": "HSE06 in a supercell, on paths from nudged elastic bands in the learned potential PET-MAD", "program": "The DFT code, with UPET 0.3.1 and ASE 3.30 for the paths", "known_error": "In our tests on 21 barriers of charged defects in insulators, nearly all of them vacancies, HSE06 missed the measured one by 0.16 eV on average and was too low in 17, where r²SCAN missed by 0.13 eV."}, "notes": ["The barrier is the least energy, above the lowest form of one isolated vacancy, at which the hops that were found join into an endless path. The energy to make the vacancy, its binding to other defects, and zero-point motion are left out.", "The supercell has 148 atoms and repeats every 10.1 Å, with the crystal's lattice held. The vacancy is made by removing Ag⁺, against a uniform background charge, so no polaron goes with it. The lattice is r²SCAN+rVV10's, and HSE06's own could give another barrier. Nothing is added to HSE06 for the dispersion forces that the ground state's method has. The potential has no notion of charge, so its own energies may be those of another charge.", "The potential's own figures come from structures that the learned potential PET-MAD relaxed and DFT didn't. The potential was trained on r²SCAN, and has no notion of charge.", "HSE06 samples the supercell's whole zone with one special k-point.", "The search follows a limited number of forms and hops, and can miss a lower path.", "Fixed settings of the search for hops, unless a run says otherwise: BFGS relaxes the defect's forms to 0.015 eV/Å or for 150 steps, whichever comes first. Each hop is first relaxed halfway along, in up to 5 of the roomiest ways past the atoms in between. Only hops that may bear on a barrier, and a few more, get a band, by one of those ways. Another way gets one only if its middle lies below that band's top, so a lower way can be missed. A band starts with 5 to 9 images between its ends, and has springs of 1 eV/Å² and the improved tangent. FIRE moves it to 0.3 eV/Å or for 25 steps, and then, with its top image climbing and looser limits for the others, to 0.04 eV/Å or for 80 steps. A band that passes a resting place is split there. A top image that hasn't settled is then moved on its own, by BFGS. A hop is given up if its ends relax to other places, if over 0.12 eV/Å is left on its top image, or if an atom jumps over 2.2 Å between images. In a larger cell BFGS relaxes each form and saddle to 0.01 eV/Å or for 110 steps, with a saddle kept from moving along its unstable mode, or along its band if none is found. It counts as lost there if its fastest atom's distance to one of its 4 nearest neighbours changes by over 0.3 Å. Any band still running 120 minutes into the search is stopped, and so is any relaxation at 180 minutes.", "Fixed settings of the denser bands in PET-MAD: up to 12 hops that still have no saddle, and may decide the easiest path or the barrier that was asked for, get such bands from two starts, and keep the lower. Those have 7 to 35 images between their ends, whatever number the run has set, and springs of 5 eV/Å². FIRE moves them whole for up to 250 steps, and only then do their top images climb, by BFGS. They are given up 220 minutes into the search, and in this potential the search's other two limits on time are 180 minutes longer than usual.", "Fixed settings of DFT's correction of a hop: it takes up to 10 quasi-Newton steps, which start from the potential's force constants and move no atom over 0.2 Å. They end once the next is predicted to change the energy by under 0.02 eV, or 0.06 after the last that is allowed, and that change is added. A saddle whose first forces reach 0.15 eV/Å (rms) is also tested by a step off it, if any step is left. HSE06 takes its own such steps after the semilocal functional's, from that one's geometry and force constants wherever it has settled the cell.", "The remaining notes are on the crystal's structure and ground state.", "r²SCAN+rVV10 puts Cu's and Ag's filled d levels too high, so such a compound's gap is typically 0.6 to 1.1 eV too narrow, and can close."], "caution": "Some of these results are doubtful; see the notes after them.", "values": {"barrier_eV": 1.84, "path_crosses_the_crystal": "along a", "hops_calculated_in_DFT": [{"between": "two Ag sites", "length_Å": 6.35, "direction": "along a", "saddle_above_the_lowest_form_eV": 1.84}], "neighbours_of_the_moving_ion": {"at_the_limiting_saddle": "1 O at 2.13 Å and 1 N at 2.19 Å", "nearest_other_atom_there": "H at 2.31 Å", "nearest_O_when_it_is_on_its_lattice_site": "2 at 2.63 Å"}, "by_the_learned_potential_alone": {"barrier_without_size_correction_eV": 1.68, "energies_along_the_limiting_hop_without_size_correction_eV": [0.0, 0.56, 1.15, 1.53, 1.68, 1.68, 1.66, 1.54, 0.72, 0.21, 0.0], "limiting_hop_bows_by_Å": 1.8}}, "structure": {"cell": {"a": 6.353, "b": 7.897, "c": 14.896, "beta": 103.48}, "sites": [["Ag", "2e", 0, 0.1823, 0.25], ["C", "4g", 0.078, 0.2303, 0.5859], ["C", "4g", 0.0982, 0.3022, 0.9762], ["C", "4g", 0.1041, 0.2878, 0.0703], ["C", "4g", 0.2207, 0.1444, 0.458], ["C", "4g", 0.2394, 0.1516, 0.5523], ["C", "4g", 0.2692, 0.4055, 0.8466], ["C", "4g", 0.2732, 0.393, 0.9469], ["O", "2f", 0.5, 0.231, 0.25], ["O", "4g", 0.3482, 0.008, 0.7716], ["N", "2f", 0.5, 0.0734, 0.25], ["N", "4g", 0.05, 0.2108, 0.3975], ["N", "4g", 0.4194, 0.4574, 0.0137], ["H", "4g", 0.0918, 0.2351, 0.6597], ["H", "4g", 0.1157, 0.4612, 0.8098], ["H", "4g", 0.2395, 0.3393, 0.1209], ["H", "4g", 0.2814, 0.2794, 0.8177], ["H", "4g", 0.3422, 0.0856, 0.4279], ["H", "4g", 0.3799, 0.0989, 0.5996], ["H", "4g", 0.4006, 0.4847, 0.8356]], "relaxed_in": "r²SCAN+rVV10", "starting_structure": "a measured one from the Crystallography Open Database"}, "ground_state": {"method": "r²SCAN+rVV10", "program": "dft", "energy_above_hull_meV_per_atom": 362, "magnetic_order": "none"}, "notes_on_the_results": {"notes": ["The barrier isn't corrected for the strain between the defect and its periodic copies, which is often worth 0.1 eV. The potential's correction, from a cell of 296 atoms (12.7 Å), wasn't applied, since not every form and saddle could be followed into that cell. By a sum over point charges, the charge's interaction with its copies makes the barrier too high by about 0.4 eV divided by the static permittivity, which wasn't calculated.", "For comparison, r²SCAN+rVV10 by the DFT code puts the limiting saddle 1.65 eV above the same form of the vacancy, in the same supercell, where HSE06 has 1.84.", "On the vacancy as r²SCAN+rVV10 had relaxed it, HSE06 found forces of 0.37 eV/Å (rms), and took 2 steps, which moved atoms by up to 0.09 Å. On the saddle as r²SCAN+rVV10 had relaxed it, HSE06 found forces of 0.36 eV/Å (rms), and took 1 step, which moved atoms by up to 0.13 Å.", "To the potential this lattice is squeezed, with a mean pressure of 0.8 GPa, which can shift its own values.", "In the supercell the potential has 1.68 eV for the saddle that limits its own easiest path, and on the same structures, with no atom moved, a second potential, PET-OMat, has 1.81 eV.", "The remaining notes are on the crystal's structure and ground state.", "Its volume ends 6% smaller and its cell's b ends 6% shorter than in the measured structure from which it began. The calculation leaves out thermal and zero-point expansion."]}, "run_times": {"this_property": ["HSE06 single point, 7 runs: from 27 s (74 atoms, 4 k-points) to 53 s (147 atoms, 1 k-point, charged cell) on 16 vCPUs, summing to 4.8 min.", "r²SCAN+rVV10 single point (74 atoms, 4 k-points): 30 s on 4 vCPUs (Intel Xeon).", "r²SCAN+rVV10 single point, 6 runs (147 atoms, 1 k-point, charged cell): 9 to 12 s each on 16 vCPUs (AMD EPYC), summing to 63 s.", "The learned potential PET-MAD, relaxations and nudged elastic bands for a vacancy's hops, then single points of the smaller cell in PET-OMat (147 atoms, at least 1 path, minima and saddles relaxed again with 295 atoms): 38 min on 16 vCPUs (Intel Xeon).", "The learned potential PET-MAD, finite-difference Hessian to precondition DFT's steps, 2 runs (147 atoms): 5.4 min each on 4 vCPUs (AMD EPYC).", "Together these used 12 vCPU-hours."]}}